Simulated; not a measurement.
{"formula": "Eu3In2P4", "space_group": "Pnnm", "property": "plasma frequency and Fermi velocity", "method": {"name": "r²SCAN+rVV10", "program": "The DFT code and BoltzTraP2 26.3.1", "known_error": "In our tests on 28 metals, its plasma frequencies missed the measured ones by 13% in the median and were mostly too high, most of all in the magnets Fe and FeSn, at 1.7 and 2.6 times the measured."}, "notes": ["BoltzTraP2 interpolated the bands from 4048 irreducible k-points. The sums over the Fermi surface are at 300 K, without spin–orbit coupling. The plasma frequency is Drude's, unscreened. All electrons are taken to have one mean free path λ, which isn't calculated. Correlations that make electrons heavier are left out.", "These are the figures of the magnetic order that is given, and can change much with that order.", "The remaining notes are on the crystal's structure and ground state.", "r²SCAN can make the volume of a compound of divalent Eu 5% too small."], "caution": "Some of these results are doubtful; see the notes after them.", "structure": {"cell": {"a": 6.549, "b": 15.943, "c": 4.272}, "sites": [["Eu", "2a", 0, 0, 0], ["Eu", "4g", 0.2903, 0.1974, 0], ["In", "4g", 0.1425, 0.4114, 0], ["P", "4g", 0.2301, 0.8298, 0], ["P", "4g", 0.2472, 0.5692, 0]], "relaxed_in": "r²SCAN+rVV10", "starting_structure": "a measured one from the Crystallography Open Database"}, "values": {"plasma_frequency_eV": 0.75, "rms_fermi_velocity_1e5_m_per_s": 2.05, "resistivity_times_mean_free_path_1e-16_ohm_m2": 193, "lowest_plasma_frequency_eV": 0.42, "highest_plasma_frequency_eV": 1.11, "resistivity_times_mean_free_path_along_best_axis_1e-16_ohm_m2": 100, "resistivity_times_mean_free_path_along_worst_axis_1e-16_ohm_m2": 479, "spin_polarisation_of_current_percent": 56}, "ground_state": {"method": "r²SCAN+rVV10", "program": "dft", "energy_above_hull_meV_per_atom": 0, "magnetic_order": "ferromagnetic"}, "notes_on_the_results": {"notes": ["The plasma frequency is 1.11 eV along c, 0.55 along b and 0.42 along a, with a root mean square of 0.75.", "The resistivity times λ is 100 × 10⁻¹⁶ Ω m² along c, 288 along b and 479 along a, with a harmonic mean of 193.", "The mean plasma frequency is 0.66 eV for the majority spin and 0.35 eV for the minority spin, which add in squares. In these sums the two spins have 0.11 and 0.02 states per eV and atom, with root-mean-square velocities of 1.97 and 2.43 × 10⁵ m/s. With one relaxation time, the current's spin polarisation is 56%, in favour of the majority spin.", "r²SCAN+rVV10 puts europium's filled 4f states too high, so the real crystal may be a semiconductor, with no Fermi surface.", "In this method it has few carriers, whose number rests on a slight overlap of the bands, so these figures are only rough.", "The remaining notes are on the crystal's structure and ground state.", "Learned potentials relaxed some other structures of this formula and put them higher, and DFT didn't calculate them, so one may still be lower.", "r²SCAN puts europium's filled 4f states too high, which often closes a gap, and then makes its magnetic order unreliable. In that functional the crystal's electrons nearly fill whole bands, so the real one may well be a semiconductor.", "r²SCAN+rVV10 can choose the wrong magnetic order in a metal."]}, "run_times": {"this_property": ["r²SCAN+rVV10 single point with band energies, 33 runs (18 atoms, 192 k-points, spin-polarised): from 76 s (bands at 160 k-points) to 3.2 min (bands at 312 k-points) on 16 vCPUs (AMD EPYC), summing to 67 min.", "BoltzTraP2, band interpolation and Boltzmann transport, 5 runs (18 atoms): from 5 s (45 bands, 42 irreducible k-points) to 27 s (46 bands, 1,480 irreducible k-points) on 4 vCPUs, summing to 54 s.", "BoltzTraP2, band interpolation and Boltzmann transport (18 atoms, 46 bands, 4,048 irreducible k-points): 1.9 min on 32 vCPUs (AMD EPYC).", "Together these used 19 vCPU-hours."]}}